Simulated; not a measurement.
{"material": "amorphous La₆₁Al₂₉Ba₁₀ oxynitride with 31% N", "nominal_atomic_percent": {"Al": 12.86, "Ba": 4.43, "La": 27.05, "N": 17.26, "O": 38.41}, "how_its_cells_were_made": "The learned potential PET-MAD-S 1.6 cooled 6 melts of about 98 atoms (starting temperature 3700 to 4100 K) at 82 to 90 K/ps, with its pressure corrected to DFT's, to 45% of their starting temperature, and then to 300 K in a few ps. VASP, in r²SCAN+rVV10 without spin, then relaxed each glass's atoms and volume at 0 K. Springs kept the hot anions from pairing. So fast a quench leaves more disorder than a real glass has, and the composition may really crystallise or unmix.", "cells": 6, "density": {"method": "The volume that VASP's r²SCAN+rVV10 gave after the learned potential's quench.", "known_error": "It was 4% from the measured density (root mean square) in 45 oxide glasses and dense films.", "g_per_cm3": 5.56}, "thermal_conductivity": {"method": "Calculated by the harmonic theory of Allen and Feldman, in r²SCAN+rVV10 without spin, by our plane-wave PAW DFT code. That relaxed each cell's atoms again at its volume, to 0.003 eV/Å, and found its force constants by perturbation theory, at 500 eV and Γ. They were interpolated to 4×4×4 wavevectors, with the long-ranged forces of the Born charges. A mode's diffusivity sums its couplings to the others by the heat flux, and we gave that sum's delta function a Gaussian's standard deviation of 0.88 to 0.94 meV, which is four spacings of the lower half of the modes. The modes have Bose–Einstein statistics, and the structure is frozen at every temperature. Anharmonicity, the long free paths of sound waves, any electrons' heat and a film's interfaces are left out.", "known_error": "It usually reads low, and it failed its check on films. For about 55 bulk oxide glasses at room temperature, it gave a median 0.8 of the measured value, and 0.65 to 1.1 for eight in ten. About a quarter of those were measured as diffusivities, which we multiplied by our own heat capacities. For 19 oxide and nitride films the median was 0.8 too, but that range was 0.5 to 1.6, and it predicted the changes between one laboratory's films no better than assuming none. In–Zn and In–Ga–Zn oxides read 0.45 to 0.75, and no oxide of Hf or Zr could be checked. Other temperatures are nearly unchecked, and the cold values can be much lower still, as Si₃N₄'s was at 100 K.", "numerical_tests": "In tests on three to fourteen oxide cells each, other k-points, a higher cutoff or HSE06 moved the value at 300 K by under 2%. Twice the atoms moved Al₂O₃'s by 2%, and SiO₂'s by −1 ± 8%. VASP's force constants, with our own sum, agreed within 3% in two cells.", "cautions": ["Some of these results are doubtful; see the notes after them."], "at_300_k_w_per_m_k": 0.675, "its_standard_error_over_the_cells": 0.005, "by_cell_at_300_k_w_per_m_k": {"1": 0.659, "2": 0.665, "3": 0.683, "4": 0.686, "5": 0.688, "6": 0.666}, "thermal_diffusivity_at_300_k_mm2_per_s": 0.338, "by_temperature_w_per_m_k": {"100 K": 0.382, "150 K": 0.503, "200 K": 0.584, "250 K": 0.638, "300 K": 0.675, "400 K": 0.719, "500 K": 0.742, "600 K": 0.756}, "notes_on_the_results": {"cautions": ["In cells 5 and 6, some interpolated modes away from Γ are imaginary, and are left out."]}}, "minimum_thermal_conductivity": {"method": "Cahill and Pohl's formula, for comparison, with the speeds of sound from Voigt's averages of VASP's r²SCAN+rVV10 elastic constants. For those a learned potential proposed how the ions follow a strain.", "known_error": "For about 75 oxides and nitrides, the value at 300 K was a median 1.0 times the measured one, and 0.7 to 1.6 for eight in ten. Such cells' Young's moduli average about a fifth under the measured ones, so the speeds are probably a tenth low.", "longitudinal_and_transverse_speeds_km_per_s": [4.62, 2.39], "at_300_k_w_per_m_k": 0.74, "at_high_temperature_w_per_m_k": 0.8}, "thermodynamics": {"method": "Our harmonic sums over the same r²SCAN+rVV10 modes of our DFT code, at constant volume.", "known_error": "They weren't checked against measurements. They leave out anharmonicity, expansion, the glass transition and the configurational entropy.", "heat_capacity_j_per_g_k": {"100 K": 0.178, "150 K": 0.248, "200 K": 0.298, "250 K": 0.334, "300 K": 0.359, "400 K": 0.391, "500 K": 0.409, "600 K": 0.42}, "vibrational_entropy_at_300_k_j_per_k_and_mole_of_atoms": 24.3, "zero_point_energy_mev_per_atom": 58.6}, "vibrations": {"method": "Our sums over the same harmonic r²SCAN+rVV10 modes and Allen–Feldman diffusivities of our DFT code, with the cells pooled. A participation ratio is 1 where all atoms share a mode's energy equally.", "known_error": "They weren't checked against measurements. In four cells of various glasses, VASP's wavenumbers agreed within about 5 cm⁻¹ (root mean square). So small a cell describes the lowest band poorly, and overstates a localised mode's participation ratio.", "columns": ["per cent of the modes", "their mean diffusivity in mm²/s", "per cent of the conductivity at 300 K", "their mean participation ratio at Γ", "per cent of the infrared intensity at Γ, by the Born charges of every cell"], "by_wavenumber_per_cm": {"0 to 100": [15.6, 0.501, 28.7, 0.23, 2.1], "100 to 200": [21.9, 0.324, 25.2, 0.32, 14.9], "200 to 300": [17.3, 0.282, 16.0, 0.35, 26.4], "300 to 400": [14.9, 0.345, 15.1, 0.34, 16.9], "400 to 500": [10.3, 0.364, 9.6, 0.34, 9.4], "500 to 600": [6.1, 0.187, 2.5, 0.2, 6.1], "600 to 700": [6.7, 0.152, 1.8, 0.14, 13.3], "700 to 800": [5.5, 0.144, 1.1, 0.1, 8.3], "800 to 900": [1.2, 0.079, 0.1, 0.04, 1.8], "900 to 1000": [0.3, 0.02, 0.0, 0.02, 0.6], "1000 to 1100": [0.1, 0.014, 0.0, 0.02, 0.1]}}, "dielectric_response": {"method": "Perturbation theory in r²SCAN+rVV10 by our DFT code, on a shifted 2×2×2 mesh, with the ions' part from the harmonic modes at Γ. One soft mode can dominate that part in a cell, so these are medians over every cell.", "known_error": "These weren't themselves checked against measurements. In 356 oxide cells both constants were a median 2% above those of a method in VASP, whose static constant erred by about 25% against measured oxides. That one was 1.6 to 1.8 times too high for five of nine films with much La or Zr, and only 0.4 to 0.6 of the four highest measured constants, those of Nb₂O₅, SrTa₂O₆, LaLuO₃ and a bismuth borate.", "electronic_dielectric_constant": 4.68, "static_dielectric_constant": 24.2, "mean_born_charges_e": {"Al": 2.45, "Ba": 2.74, "La": 3.95, "N": -3.03, "O": -2.56}}, "run_times": ["r²SCAN+rVV10 relaxation, perturbation theory with a field and Allen–Feldman sums in our DFT code, 6 runs (97 to 102 atoms): 558 to 770 s each on 16 vCPUs (AMD EPYC)."]}